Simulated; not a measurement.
{"formula": "HfCr2CP", "space_group": "Cmcm", "property": "relaxed structure and formation energy", "method": {"name": "r²SCAN", "program": "dft", "known_error": "On magnetic metals in our tests, it missed measured formation enthalpies by 0.08 eV per atom and volumes by 2% on average. Its competing phases and elements may have used any of our builds. Put on one zero, their energies agreed within 0.13 meV per atom in nine of ten, but about one magnetic run in fifty ended in another state."}, "notes": ["The values with spin–orbit coupling rest on a further run, with no atom moved and the spins started along c. All the others leave it out.", "The hull is built from a list of measured and predicted phases of these elements, in the same method. Most of those were relaxed by a learned potential and then loosely by DFT, which in a few left the potential's cell as it was.", "In our tests the cohesive energies of 22 transition metals missed by 0.4 eV per atom on average, and a compound carries its elements' errors in proportion.", "The states at the Fermi level are averaged over about 0.1 eV.", "Our list of phases has no other structure of this formula, so none was compared.", "r²SCAN puts the magnetic metals Cr, Fe and Co too low in energy beside many of their compounds, so one that has been made can seem unstable, most of all where that element is among its competing phases. In our tests, the formation energies of CoSb, Co₂P, Zr₂Co, HfCo₂, FeGe, FeSi and Cr₃Si lay about 0.1 to 0.2 eV per atom above measured ones, but those of Pt's alloys with Cr or Fe (CrPt₃, FePt, FePt₃ and Fe₃Pt) lay about as far below.", "r²SCAN can give a metal moments that are too large, or that the real one lacks, and can choose the wrong order."], "caution": "Some of these results are doubtful; see the notes after them.", "structure": {"cell": {"a": 3.462, "b": 10.548, "c": 6.811}, "sites": [["Hf", "4c", 0, 0.4614, 0.25], ["Cr", "8f", 0, 0.1717, 0.0606], ["C", "4a", 0, 0, 0], ["P", "4c", 0, 0.7416, 0.25]], "relaxed_in": "r²SCAN", "before_relaxation": {"source": "a calculated one from the Alexandria database", "space_group": "Cmcm", "cell": {"a": 3.504, "b": 10.413, "c": 6.811}, "sites": [["Hf", "4c", 0, 0.4616, 0.25], ["Cr", "8f", 0, 0.1745, 0.06], ["C", "4a", 0, 0, 0], ["P", "4c", 0, 0.741, 0.25]]}}, "values": {"formation_energy_eV_per_atom": -0.545, "energy_above_hull_meV_per_atom": 133, "cohesive_energy_eV_per_atom": 5.41, "band_gap_eV": 0.0, "states_at_fermi_level_per_eV_per_atom": 0.42, "unenhanced_sommerfeld_coefficient_mJ_per_K2_per_mol_of_atoms": 0.99, "density_g_per_cm3": 8.69, "volume_Å3_per_atom": 12.44, "magnetic_order": "ferrimagnetic", "kind_of_order_is_decided_in_this_method": false, "net_moment_μB_per_formula_unit": 0.69, "formation_energy_with_spin_orbit_eV_per_atom": -0.543, "band_gap_with_spin_orbit_eV": 0.0, "states_at_fermi_level_with_spin_orbit_per_eV_per_atom": 0.42, "dimensions_of_bonding": 3, "is_polar": false, "nearest_neighbours_Å": {"Cr–C": 1.86, "Cr–P": 2.28, "Hf–C": 2.46}, "neighbours": {"Hf": "4 C at 2.46 Å, 3 P (2 at 2.89 and 1 at 2.96 Å), 10 Cr (4 at 3.07, 4 at 3.10 and 2 at 3.32 Å) and 4 Hf (2 at 3.46 and 2 at 3.50 Å)", "Cr": "1 C at 1.86 Å, 3 P (2 at 2.28 and 1 at 2.31 Å), 3 Cr (2 at 2.53 and 1 at 2.58 Å) and 5 Hf (2 at 3.07, 2 at 3.10 and 1 at 3.32 Å) [CrCP₃ tetrahedron, angles 99 to 116°]", "C": "2 Cr at 1.86 Å (180° apart) and 4 Hf at 2.46 Å", "P": "6 Cr (4 at 2.28 and 2 at 2.31 Å) and 3 Hf (2 at 2.89 and 1 at 2.96 Å)"}, "lowest_mixture_of_other_formulas": [{"formula": "Cr2P", "space_group": "P-62m", "share_of_atoms": 0.6, "formation_energy_eV_per_atom": -0.406, "structure_is_from": "the Materials Project"}, {"formula": "HfC", "space_group": "Fm-3m", "share_of_atoms": 0.4, "formation_energy_eV_per_atom": -1.086, "structure_is_from": "the Materials Project"}], "energy_above_that_mixture_meV_per_atom": 133}, "notes_on_the_results": {"notes": ["DFT reaches this structure both by itself and after a learned potential has taken the relaxation's first steps. No distortion of lower symmetry was looked for, except any that an order of spins or orbitals brings, so the crystal may be unstable against one.", "Through its 4 C and 3 P, Hf shares faces with 2 Hf, edges with 2 Hf and 10 Cr, and corners with 8 Hf and 6 Cr. Through its 1 C and 3 P, Cr shares edges with 5 Hf and 3 Cr, and corners with 3 Hf and 10 Cr (Cr–P/C–Cr 99 to 180°).", "The formation energy is relative to hcp Hf, antiferromagnetic bcc Cr, graphite and black P (measured enthalpies usually start from red P or else from white P, which lies higher).", "The magnetic order is undecided, since the lowest states are too close to rank with confidence.", "In its magnetic order, a distortion shifts atoms by up to 0.04 Å, which is averaged out in the structure that is given."]}, "run_times": {"relaxation_and_ground_state": ["The learned potential PET-OMat, first guess at the structure, which DFT may not use (10 atoms): 7 s on 4 vCPUs (Intel Xeon).", "r²SCAN single point, 9 runs (10 atoms): from 13 s (80 k-points, spin-polarised) to 40 s (324 k-points, spin-polarised, light settings) on 4 vCPUs (AMD EPYC), summing to 3.9 min.", "r²SCAN single point, 21 runs (spin-polarised): from 10 s (10 atoms, 324 k-points, light settings) to 36 s (10 atoms, 750 k-points) on 16 vCPUs (AMD EPYC), summing to 7.0 min.", "r²SCAN relaxation, 7 runs (spin-polarised): from 13 s (10 atoms, 120 k-points, 7 steps) to 39 s (20 atoms, 160 k-points, 7 steps) on 16 vCPUs (AMD EPYC), summing to 3.2 min.", "r²SCAN single point with band energies (10 atoms, 750 k-points, bands at 451 k-points, spin-polarised): 60 s on 16 vCPUs (AMD EPYC).", "r²SCAN single point with density of states (10 atoms, 144 k-points, 1,152-point k-mesh for the density of states, spin-polarised): 32 s on 16 vCPUs (AMD EPYC).", "r²SCAN+SOC single point with density of states (10 atoms, 144 k-points, 1,152-point k-mesh for the density of states): 96 s on 16 vCPUs (AMD EPYC).", "Together these used 3.8 vCPU-hours."]}}